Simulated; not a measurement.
{"formula": "Ba6Sr3Pd", "space_group": "R-3m", "property": "plasma frequency and Fermi velocity", "method": {"name": "r²SCAN", "program": "The DFT code and BoltzTraP2 26.3.1", "known_error": "In our tests on 28 metals, its plasma frequencies missed the measured ones by 13% in the median and were mostly too high, most of all in the magnets Fe and FeSn, at 1.7 and 2.6 times the measured."}, "notes": ["BoltzTraP2 interpolated the bands from 1089 irreducible k-points. The sums over the Fermi surface are at 300 K, without spin–orbit coupling. The plasma frequency is Drude's, unscreened. All electrons are taken to have one mean free path λ, which isn't calculated. Correlations that make electrons heavier are left out."], "caution": "The crystal's structure or ground state is in some doubt; see the notes after the results.", "values": {"plasma_frequency_eV": 1.26, "rms_fermi_velocity_1e5_m_per_s": 1.96, "resistivity_times_mean_free_path_1e-16_ohm_m2": 71.9, "lowest_plasma_frequency_eV": 0.98, "highest_plasma_frequency_eV": 1.69, "resistivity_times_mean_free_path_along_best_axis_1e-16_ohm_m2": 44.4, "resistivity_times_mean_free_path_along_worst_axis_1e-16_ohm_m2": 104}, "structure": {"cell": {"a": 13.537, "c": 22.003}, "sites": [["Ba", "18h", 0.1092, 0.8908, 0.0828], ["Ba", "18h", 0.1093, 0.8907, 0.4151], ["Sr", "18h", 0.1084, 0.8916, 0.7526], ["Pd", "3a", 0, 0, 0], ["Pd", "3b", 0, 0, 0.5]], "relaxed_in": "r²SCAN", "starting_structure": "a calculated one from the Alexandria database"}, "ground_state": {"method": "r²SCAN", "program": "dft", "energy_above_hull_meV_per_atom": 0, "magnetic_order": "none", "kind_of_order_is_decided_in_this_method": false}, "notes_on_the_results": {"notes": ["The plasma frequency is 0.98 eV in the ab plane and 1.69 along c, with a root mean square of 1.26. On their own k-mesh, these sums have 0.92 states per eV and atom at the Fermi level.", "The resistivity times λ is 104 × 10⁻¹⁶ Ω m² in the ab plane and 44.4 along c, with a harmonic mean of 71.9.", "The remaining notes are on the crystal's structure and ground state.", "No moments are counted, by the atomic spheres and the net moment, but the run that gives the ground state's energy is spin-polarised, which the real crystal may not be. Its spin density's absolute value adds up to 0.50 μB per atom. Other results here may be for a state without spin. A rougher run with a net moment of 2 μB held in the primitive cell lay 30 meV per atom lower, so a state with moments probably lies lower."]}, "run_times": {"this_property": ["r²SCAN single point with band energies, 26 runs (20 atoms): from 19 s (50 k-points, bands at 14 k-points) to 9.4 min (80 k-points, bands at 489 k-points, spin-polarised) on 16 vCPUs (AMD EPYC), summing to 89 min.", "BoltzTraP2, band interpolation and Boltzmann transport, 6 runs (20 atoms): from 3 s (28 bands, 14 irreducible k-points) to 18 s (29 bands, 1,089 irreducible k-points) on 4 vCPUs (AMD EPYC), summing to 39 s.", "Together these used 24 vCPU-hours."]}}